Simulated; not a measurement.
{"reaction": "[Au(H₂O)₂]⁺ + CH₄N₂S ⇌ [Au(CH₄N₂S)(H₂O)]⁺ + H₂O", "what": "Binding of CH₄N₂S, to give Au(I) with 1 × thiourea, at a net charge of +1", "ligand": {"name": "thiourea", "as_a_neutral_molecule": "CH₄N₂S", "SMILES_without_its_movable_protons,_and_with_its_donors_numbered": "NC(N)=[S:1]"}, "about": "An equilibrium in water at 25 °C and infinite dilution, of the sort that decides what wet etches, cleans and polishes dissolve and keep in solution. A complex here has one central atom, and is given in its lowest form found, with whatever number of bound waters that has. Ions and ligands are crossed to fill series, so many of these species would really precipitate, polymerise or react further, or form too slowly to be seen, and none of that is considered.", "series": ["Binding of CH₄N₂S, to give M(I) with 1 × thiourea, at a net charge of +1", "Binding of L, with a charge of 0, to give Au(I) with 1 × L, at a net charge of +1", "Binding of CH₄N₂S, to give Au(I) with n × thiourea, at a net charge of +1"], "method": {"solvent": "There are two models of the water, both inside a continuum. The fuller one gives each solute 12 explicit outer waters, beyond any that are bound to its centre. The other has no outer waters. The continuum has no hydrogen bonds, and hydrates small or highly charged ions too weakly, so without outer waters a reaction that neutralises charge is often too favourable by many powers of ten.", "structures": "The learned potential OrbMol-v2, with a cheap continuum and corrections from DFT, searched the number of bound waters, the donors, the protons' places, the shape and the conformation. The lowest forms were then relaxed in B3LYP-D4 by PySCF, in C-PCM water with SMD's radii, with def2-SVP on H to F, def2-TZVP on heavier atoms (less the main groups' f functions), and diffuse functions on N, chalcogens and halogens. They were ranked by their free energy in ωB97M-V, the main method, less 8 kJ/mol for each bound water, which is our estimate of its gain from outer waters. The lowest was given outer waters, as were any close second and any likely form with one or two more bound waters, which may last only among outer ones. The lowest of those was then taken, by that method and the potential's vibrations, or by DFT's own where those were in doubt. It's used in every method. The model with no outer waters uses the form from which that cluster was begun, which needn't be its own lowest. Except under its clusters, a species is described below as it is with no outer waters.", "outer_waters": "The learned potential searched about 250 arrangements of the outer waters on that form, and B3LYP-D4 relaxed the whole of the likeliest cluster in which the solute keeps its protons and ligands. Its vibrations are from one-sided differences of DFT's forces, less the potential's estimate of their anharmonic error. A solute X has the chemical potential of X(H₂O)₁₂, less that of (H₂O)₁₂ at a twelfth of the liquid's concentration. One minimum so stands for the liquid's many arrangements. Bound waters may come off as it relaxes, which leaves more than 12 outer ones, and those further ones are subtracted at water's own chemical potential. The solute's conformation isn't searched again among the waters, so it may keep an inner hydrogen bond that they would really open. A free ligand, or an ion with only water's ligands, usually has the mean of two or three independent searches. Any CCSD(T) value with outer waters is ωB97M-V's, plus what CCSD(T) changes in the reaction without them, in which each proton is for this counted as H₃O⁺ less H₂O. There is none if a species has another form among the waters.", "free_energies": "All methods share the terms for nuclear motion: a rigid rotor with B3LYP-D4's unscaled harmonic vibrations, from differences of its forces, with Grimme's free-rotor entropy for modes under about 100 cm⁻¹. Small imaginary wavenumbers, which waters' nearly free turns often give, count as real. The terms include the spin's multiplicity and the symmetry number, which for a complex and its clusters is that of its donors on the nearest ideal polyhedron, halved if it's chiral and its ligand isn't. A linear complex has the whole molecule's, if that is larger. Other forms, conformers and orbital degeneracy aren't counted. Solutes are at 1 mol/L, and water is the pure liquid.", "energies": "Final energies are single points by PySCF, in the def2-TZVPD basis with density fitting, in SMD's continuum of water at 25 °C, with SMD18's radii for Br and I and at least 2 Å for each metal. Elements past Kr have def2's scalar-relativistic core potentials, and there is no other relativity, no spin–orbit coupling and no counterpoise correction. The second continuum is C-PCM, with 1.2 times the van der Waals radii (1.32 Å for H, and at least 2.4 Å for metals) and no surface tensions. The values in a vacuum are on the same structures. There most ions with two or more negative charges don't bind their last electrons, which only the basis holds in. CCSD(T) is a composite estimate of its basis limit in a vacuum, with ωB97M-V's solvation energy added: Hartree–Fock in quadruple zeta, MP2's correlation extrapolated from triple and quadruple zeta (both by PySCF), and Psi4's DLPNO-CCSD(T) less its local MP2 in triple zeta, with its normal cut-offs, but for a tight one on pairs and looser ones on triples. The bases are jun-cc-pV(n+d)Z for H, B to F and Al to Cl, cc-pwCVnZ for the d block, and aug-cc-pwCVnZ less its highest diffuse shell for the heavier p block, with core potentials from Cu on. The d block's outer cores and the heavier p block's d shells are correlated, and other cores are frozen. On 14 small reactions of ours, the local approximation was 0.014 eV (0.6% of their mean size) from canonical CCSD(T) on average, and at most 0.04 eV (3%), and bound every complex a little too weakly.", "water": "With outer waters, a water molecule's chemical potential is the step from (H₂O)₁₂ to (H₂O)₁₃, by the means of about 16 searches of each. Without them, it's that of one molecule in the continuum, at 55.34 mol/L.", "properties": "Charges, spins and Wiberg's bond orders are of ωB97M-V's orbitals in SMD, in intrinsic atomic orbitals that are built on the free atoms' Hartree–Fock orbitals. The frontier levels are that calculation's too, where the lowest empty one is often a diffuse state, and the dipole is about the centre of mass.", "tests": "Of 464 species that were searched again with twice the starts, 13 came out over 14 kJ/mol lower with outer waters, which is 2.5 powers of ten in a constant, and 13 as much higher. The largest fall was 25 kJ/mol. Of 925 searches of outer waters on ions that had several, 1 ended over 25 kJ/mol above their middle one, or the lower of two. Such a stray is left out, but wouldn't be noticed in a complex with a ligand, which nearly always has only one. In 189 reactions with no outer waters, ωB97M-V/def2-QZVPPD was 2.9 kJ/mol from the main method on average (4.2% of their free energies' mean size). In 189 reactions with no outer waters, ωB97M-V by Psi4 was 0.9 kJ/mol from the main method on average (1.3% of their free energies' mean size).", "runs": "The runs below include those on rival forms, whose warnings needn't apply to the forms that are used."}, "doubts": ["Some of these results are doubtful; see the notes after them."], "results": [{"model": "with 12 outer waters", "equation": "[Au(H₂O)₂]⁺ + CH₄N₂S ⇌ [Au(CH₄N₂S)(H₂O)]⁺ + H₂O", "known_error": "Against 553 binding constants that were measured, or follow from measured constants, ωB97M-V's values with 12 outer waters were 2.5 powers of ten off on average (50% of their mean size), with a mean error of +1.8. The other methods' average misses were: PBE0-D3(BJ) 3.3, r²SCAN-D4 2.9, CCSD(T) 2.5 (on 131). Between like-charged cases that differ only in the ion or the ligand, the 2741 changes were off by 67% of their measured mean size, and 92% of the 1754 of a power of ten or more had the right sign. Within one oxidation state, the 2708 changes were off by 67% of their measured mean size, and 92% of the 1736 of a power of ten or more had the right sign. The check of ωB97M-V, whose marks were 2 powers of ten, 50% and 85%, was missed. For the 270 with a ligand that we class, like this one, as binding by one donor, the mean error was +0.3, with a standard deviation of 1.9. For the 8 with this case's charges, the mean error was +0.3, with a standard deviation of 1.5. Too few have this ion or this ligand to give an error for those.", "scatter": "Independent searches of one solute's outer waters scatter by about 6 kJ/mol, which here is a standard deviation of about 1.3 in the value.", "log₁₀ K of binding": {"ωB97M-V": 14.9, "PBE0-D3(BJ)": 14.8, "r²SCAN-D4": 14.9, "CCSD(T)": 16.4}, "agreement": "The 4 methods agree in sign, and span 1.6, or 11% of ωB97M-V's value. They share the structures and the model of the water, whose errors aren't in that spread."}, {"model": "with no outer waters", "equation": "[Au(H₂O)₂]⁺ + CH₄N₂S ⇌ [Au(CH₄N₂S)(H₂O)]⁺ + H₂O", "known_error": "Against 553 binding constants that were measured, or follow from measured constants, ωB97M-V's values with no outer waters were 9.3 powers of ten off on average (185% of their mean size), with a mean error of +9.3. The other methods' average misses were: PBE0-D3(BJ) 10.0, r²SCAN-D4 10.1, LC-ωPBE-D3(BJ) 10.4, CCSD(T) 9.1 (on 188). Between like-charged cases that differ only in the ion or the ligand, the 2741 changes were off by 121% of their measured mean size, and 93% of the 1754 of a power of ten or more had the right sign. Within one oxidation state, the 2708 changes were off by 120% of their measured mean size, and 93% of the 1736 of a power of ten or more had the right sign. The check of ωB97M-V, whose marks were 2 powers of ten, 50% and 85%, was missed. For the 270 with a ligand that we class, like this one, as binding by one donor, the mean error was +6.9, with a standard deviation of 5.1. For the 8 with this case's charges, the mean error was +3.2, with a standard deviation of 1.3. Too few have this ion or this ligand to give an error for those.", "log₁₀ K of binding": {"ωB97M-V": 17.8, "PBE0-D3(BJ)": 20.2, "r²SCAN-D4": 20.3, "LC-ωPBE-D3(BJ)": 19.1, "CCSD(T)": 19.3}, "agreement": "The 5 methods agree in sign, and span 2.5, or 14% of ωB97M-V's value. They share the structures and the model of the water, whose errors aren't in that spread.", "in_another_continuum": {"ωB97M-V in C-PCM": 18.1}}], "free_energy's_parts_kJ_per_mol": {"ωB97M-V energy in a vacuum": -179.0, "ωB97M-V SMD solvation": 66.0, "B3LYP-D4 nuclear motion, with spin and symmetry": 11.6, "total with no outer waters": -101.5, "ωB97M-V change to the model with outer waters": 16.6, "total with 12 outer waters": -84.8}, "species": [{"species": "[Au(H₂O)₂]⁺", "spin": "singlet", "coordination_number": 2, "shape": "linear", "bonds_to_the_centre": [{"donor": "H₂O", "B3LYP-D4_lengths_Å": [2.071, 2.071], "ωB97M-V_bond_orders": [0.32, 0.32]}], "ωB97M-V_charges_e": {"Au": 0.61, "H₂O, on average": 0.2}, "most_positive_proton": {"on": "O", "ωB97M-V_charge_e": 0.456, "B3LYP-D4_bond_length_Å": 0.975}, "ωB97M-V_levels_eV": {"highest filled": -10.307, "lowest empty": 0.31}, "ωB97M-V_dipole_D": 3.7, "ωB97M-V_SMD_solvation_energy_kJ_per_mol": -307.2, "CCSD_T1_diagnostic": 0.0131, "B3LYP-D4_zero_point_energy_kJ_per_mol": 132.3, "B3LYP-D4_symmetric_stretch_of_the_bonds_to_the_centre_cm⁻¹": 413, "symmetry_number": 2, "searched": {"relaxations by the learned potential": 264, "constitutions ranked by DFT": 5, "forms that DFT began to relax": 6}, "its_clusters_with_outer_waters": [{"hydrogen_bonds_given_to_the_outer_waters": 4, "hydrogen_bonds_taken_from_them": 1, "ωB97M-V_charge_on_them_e": 0.39, "B3LYP-D4_bonds_to_the_centre_Å": {"H₂O": [2.047, 2.049]}, "ωB97M-V_chemical_potential_less_that_with_no_outer_waters_kJ_per_mol": -19.6}, {"hydrogen_bonds_given_to_the_outer_waters": 4, "hydrogen_bonds_taken_from_them": 0, "ωB97M-V_charge_on_them_e": 0.42, "B3LYP-D4_bonds_to_the_centre_Å": {"H₂O": [2.046, 2.055]}, "ωB97M-V_chemical_potential_less_that_with_no_outer_waters_kJ_per_mol": -24.2}, {"hydrogen_bonds_given_to_the_outer_waters": 4, "hydrogen_bonds_taken_from_them": 0, "ωB97M-V_charge_on_them_e": 0.4, "B3LYP-D4_bonds_to_the_centre_Å": {"H₂O": [2.044, 2.048]}, "ωB97M-V_chemical_potential_less_that_with_no_outer_waters_kJ_per_mol": -22.8}]}, {"species": "CH₄N₂S", "spin": "singlet", "most_positive_proton": {"on": "N", "ωB97M-V_charge_e": 0.351, "B3LYP-D4_bond_length_Å": 1.014}, "ωB97M-V_most_negative_donor's_charge_e": -0.47, "ωB97M-V_levels_eV": {"highest filled": -8.419, "lowest empty": 1.038}, "ωB97M-V_dipole_D": 8.15, "ωB97M-V_SMD_solvation_energy_kJ_per_mol": -62.2, "CCSD_T1_diagnostic": 0.0156, "B3LYP-D4_zero_point_energy_kJ_per_mol": 157.9, "symmetry_number": 2, "searched": {"relaxations by the learned potential": 88, "constitutions ranked by DFT": 1, "forms that DFT began to relax": 2}, "its_clusters_with_outer_waters": [{"hydrogen_bonds_given_to_the_outer_waters": 1, "hydrogen_bonds_taken_from_them": 2, "ωB97M-V_charge_on_them_e": -0.07, "ωB97M-V_chemical_potential_less_that_with_no_outer_waters_kJ_per_mol": 8.3}, {"hydrogen_bonds_given_to_the_outer_waters": 2, "hydrogen_bonds_taken_from_them": 2, "ωB97M-V_charge_on_them_e": -0.05, "ωB97M-V_chemical_potential_less_that_with_no_outer_waters_kJ_per_mol": 14.5}, {"hydrogen_bonds_given_to_the_outer_waters": 3, "hydrogen_bonds_taken_from_them": 3, "ωB97M-V_charge_on_them_e": -0.05, "ωB97M-V_chemical_potential_less_that_with_no_outer_waters_kJ_per_mol": 12.9}]}, {"species": "[Au(CH₄N₂S)(H₂O)]⁺", "spin": "singlet", "coordination_number": 2, "shape": "linear", "opposite_each_other": ["H₂O and S of CH₄N₂S"], "bonds_to_the_centre": [{"donor": "S of CH₄N₂S", "B3LYP-D4_lengths_Å": [2.279], "ωB97M-V_bond_orders": [0.6]}, {"donor": "H₂O", "B3LYP-D4_lengths_Å": [2.132], "ωB97M-V_bond_orders": [0.23]}], "ωB97M-V_charges_e": {"Au": 0.45, "CH₄N₂S": 0.39, "H₂O": 0.16}, "most_positive_proton": {"on": "O", "ωB97M-V_charge_e": 0.45, "B3LYP-D4_bond_length_Å": 0.974}, "ωB97M-V_levels_eV": {"highest filled": -9.312, "lowest empty": 0.464}, "ωB97M-V_dipole_D": 5.64, "ωB97M-V_SMD_solvation_energy_kJ_per_mol": -272.6, "CCSD_T1_diagnostic": 0.0146, "B3LYP-D4_zero_point_energy_kJ_per_mol": 229.2, "symmetry_number": 1, "searched": {"relaxations by the learned potential": 264, "constitutions ranked by DFT": 7, "forms that DFT began to relax": 7}, "B3LYP-D4_harmonic_wavenumbers_cm⁻¹": "51 90 98 125 154 273 374 389 393 442 468 479 546 552 676 706 707 1058 1096 1401 1517 1591 1608 1628 3528 3543 3660 3666 3715 3787", "B3LYP-D4_atoms_Å": "Au 0.000 0.000 0.000; N 0.057 3.164 -1.087; C 0.528 3.217 0.154; N 0.905 4.387 0.668; S 0.684 1.823 1.184; H -0.238 2.282 -1.495; H -0.013 4.007 -1.655; H 1.273 4.452 1.612; H 0.842 5.245 0.122; O -0.623 -1.750 -1.048; H 0.088 -2.408 -1.148; H -1.354 -2.216 -0.606", "its_clusters_with_outer_waters": [{"hydrogen_bonds_given_to_the_outer_waters": 5, "hydrogen_bonds_taken_from_them": 1, "ωB97M-V_charge_on_them_e": 0.28, "B3LYP-D4_bonds_to_the_centre_Å": {"S of CH₄N₂S": [2.293], "H₂O": [2.104]}, "ωB97M-V_chemical_potential_less_that_with_no_outer_waters_kJ_per_mol": -2.7}], "the_first_cluster's_B3LYP-D4_atoms_Å": "Au 0.000 0.000 0.000; N 0.038 3.354 0.164; C 0.956 2.881 0.996; N 1.987 3.631 1.361; S 0.825 1.282 1.712; H -0.772 2.789 -0.069; H 0.236 4.190 -0.405; H 2.815 3.205 1.784; H 2.097 4.586 1.010; O -0.661 -1.218 -1.583; H -0.757 -0.632 -2.396; H 0.077 -1.864 -1.806; O 4.917 4.339 -0.625; H 4.348 3.847 -1.250; H 4.955 3.757 0.171; O 4.729 2.573 1.516; H 5.505 2.232 2.017; H 4.455 1.854 0.907; O 1.376 -2.793 -2.194; H 2.111 -2.135 -2.272; H 1.631 -3.376 -1.462; O -0.782 0.368 -3.697; H -1.315 1.156 -3.512; H 0.151 0.699 -3.786; O 2.543 1.539 -6.511; H 3.474 1.792 -6.614; H 2.448 0.743 -7.058; O 3.530 0.948 -0.452; H 3.227 1.743 -0.960; H 2.774 0.725 0.120; O 2.824 3.023 -2.106; H 2.186 3.759 -1.979; H 2.448 2.449 -2.816; O 1.193 5.267 -1.611; H 0.928 5.864 -2.326; H 1.841 5.766 -1.054; O 3.236 -0.821 -2.522; H 4.102 -1.081 -2.871; H 3.423 -0.250 -1.733; O 1.819 1.151 -3.874; H 2.108 1.255 -4.811; H 2.344 0.401 -3.507; O 6.920 1.635 2.953; H 6.783 1.682 3.913; H 7.724 2.156 2.798; O 3.053 6.157 0.134; H 3.388 7.058 0.250; H 3.830 5.597 -0.134"}], "notes_on_the_results": {"doubts": ["CH₄N₂S: In a cluster with outer waters: It has an imaginary wavenumber of 118i cm⁻¹, which was counted as real, so it may not be a minimum."]}, "run_times": ["a search by a learned potential (OrbMol-v2, with a cheap continuum), with single points by B3LYP-D4 in C-PCM water in PySCF, 4 runs (3 to 15 atoms): 18 to 83 s each on 8 vCPUs (AMD EPYC, Intel Xeon).", "relaxation of the likeliest forms by B3LYP-D4 in C-PCM water, in PySCF, 4 runs (3 to 10 atoms): 17 to 96 s each on 4 vCPUs (AMD EPYC).", "a search by a learned potential (OrbMol-v2, with a cheap continuum), with single points and forces by B3LYP-D4 in C-PCM water in PySCF, 2 runs (10 to 15 atoms): 76 to 149 s each on 8 vCPUs (AMD EPYC).", "vibrations by B3LYP-D4 in C-PCM water, in PySCF, 4 runs (3 to 12 atoms): 5 to 443 s each on 4 vCPUs (AMD EPYC, Intel Xeon).", "def2-TZVPD single points in PySCF, in four functionals in SMD water, and in ωB97M-V also in C-PCM and a vacuum, 6 runs (3 to 12 atoms): 11 to 348 s each on 4 vCPUs (AMD EPYC, Intel Xeon).", "a search for forms with more bound waters by a learned potential (OrbMol-v2, with a cheap continuum), with single points by B3LYP-D4 in C-PCM water in PySCF, 2 runs (10 to 15 atoms): 23 to 45 s each on 8 vCPUs (AMD EPYC, Intel Xeon).", "a search of outer waters by a learned potential (OrbMol-v2, with a cheap continuum), 7 runs (43 to 48 atoms): 537 to 763 s each on 32 vCPUs (AMD EPYC).", "relaxation with outer waters by B3LYP-D4 in C-PCM water, in PySCF, 7 runs (43 to 48 atoms): 279 to 1,325 s each on 16 vCPUs (AMD EPYC, Intel Xeon).", "vibrations with outer waters by B3LYP-D4 in C-PCM water, in PySCF, 8 runs (43 to 48 atoms): 1,168 to 1,762 s each on 32 vCPUs (AMD EPYC, Intel Xeon).", "def2-TZVPD single points in PySCF, in three functionals in SMD water, 3 runs (43 atoms): 1,108 to 1,358 s each on 8 vCPUs (AMD EPYC, Intel Xeon).", "def2-TZVPD single points in PySCF, in three functionals in SMD water, 4 runs (44 to 48 atoms): 556 to 692 s each on 16 vCPUs (AMD EPYC, Intel Xeon).", "relaxation of the likeliest forms by B3LYP-D4 in C-PCM water, in PySCF, 2 runs (12 to 15 atoms): 151 to 154 s each on 8 vCPUs (AMD EPYC, Intel Xeon)."]}